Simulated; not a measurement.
{"series": "decomposition of an adsorbed fragment, as the crystal changes (reaction: GaCl₂* → GaCl* + Cl*; face: (001)-2×1; cover of the other sites: none; site: the two atoms of one dimer; other atom's group: Cl)", "what_changes": "the crystal", "about": "These values are gathered from the members' own records, and the series may have further members that aren't given here. A pair of members is compared in the methods that have both. The methods disagree on it if two put it in opposite orders, each by more than any stated margin, and it's otherwise too close to tell if one is within that margin. Signs are counted likewise. A percentage is null where the mean size is within the margin. Agreement between methods doesn't show that they're right.", "quantities": [{"quantity": "the reaction energy, in eV", "methods_and_checks": ["Plane-wave PAW DFT on slabs in the DFT code, with no zero-point terms. A learned potential proposed the structures, r²SCAN+rVV10 converged them, and any other method is a single point on those. This sort of step missed our check against measurements. Against a barrier that we estimated from the measured lifetime of SiH₃ on Si(001) and an assumed prefactor, with zero-point terms added and the lowest of our mechanisms, r²SCAN+rVV10 was 0.34 eV too low (36% of its size). On the same structures the error was 0.34 eV (37%) in HSE06-D3(BJ), 0.53 eV (56%) in rev-vdW-DF2, 0.40 eV (43%) in RPBE. RPBE has no dispersion term, so can put a state that dispersion binds, as it does a large adsorbed molecule, far too high. The methods' agreement is therefore also counted without it."], "members": [{"member": "Ge, at the two atoms of one dimer (Ge–GaCl₂ and Ge–Cl)", "note": "Its own record lists a doubt.", "r²SCAN+rVV10": -0.28, "HSE06-D3(BJ)": -0.24, "rev-vdW-DF2": -0.15, "RPBE": -0.17}, {"member": "Si, at the two atoms of one dimer (Si–GaCl₂ and Si–Cl)", "note": "Its own record lists a doubt. ", "r²SCAN+rVV10": -0.91, "HSE06-D3(BJ)": -0.84, "rev-vdW-DF2": -0.79, "RPBE": -0.8}], "agreement": {"margin": 0.03, "all methods but RPBE": {"on_each_member's_sign": {"agree": 2, "disagree": 0}, "on_each_pair's_order": {"agree": 1, "disagree": 0}}, "all methods": {"on_each_member's_sign": {"agree": 2, "disagree": 0}, "on_each_pair's_order": {"agree": 1, "disagree": 0}}, "HSE06-D3(BJ) against r²SCAN+rVV10": {"on_each_member's_sign": {"agree": 2, "disagree": 0}, "on_each_pair's_order": {"agree": 1, "disagree": 0}, "mean_difference": 0.055, "mean_absolute_difference_as_percent_of_the_mean_size": 9.2, "mean_absolute_difference_in_changes_between_members_as_percent_of_their_mean_size": 4.8}, "rev-vdW-DF2 against r²SCAN+rVV10": {"on_each_member's_sign": {"agree": 2, "disagree": 0}, "on_each_pair's_order": {"agree": 1, "disagree": 0}, "mean_difference": 0.125, "mean_absolute_difference_as_percent_of_the_mean_size": 21.0, "mean_absolute_difference_in_changes_between_members_as_percent_of_their_mean_size": 1.6}, "RPBE against r²SCAN+rVV10": {"on_each_member's_sign": {"agree": 2, "disagree": 0}, "on_each_pair's_order": {"agree": 1, "disagree": 0}, "mean_difference": 0.11, "mean_absolute_difference_as_percent_of_the_mean_size": 18.5, "mean_absolute_difference_in_changes_between_members_as_percent_of_their_mean_size": 0.0}}}]}